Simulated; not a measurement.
{"formula": "C12H15N3O7S", "space_group": "P2_1", "property": "spin–orbit splittings at the band edges", "method": {"name": "r²SCAN with spin–orbit coupling", "program": "dft", "known_error": "In our tests on 11 semiconductors with no atom heavier than tellurium, r²SCAN's split-off energies were typically 5% under the measured ones (in Carrier and Wei, arXiv:cond-mat/0403409), while its gaps are usually too narrow, and its spin splittings have had only one test against measurement (Sakano et al., arXiv:1205.3005)."}, "notes": ["The bands, and so the gap, were made self-consistent with spin–orbit coupling, with no atom moved.", "Coordinates of k are in the reciprocal axes of the conventional cell.", "The remaining notes are on the crystal's structure and ground state.", "In a crystal of molecules, the gap in r²SCAN+rVV10 was typically 35 to 45% narrower than by G₀W₀ in our tests."], "values": {"r²SCAN_gap_without_the_coupling_eV": 2.75, "r²SCAN_gap_with_the_coupling_eV": 2.75, "valence_top_at": "zone-boundary point k = (0.5, 0, 0)", "conduction_bottom_at": "zone-boundary point k = (0.5, 0, 0)", "valence_spin_splitting_meV": 0, "valence_spin_splitting_coefficient_α_eV_Å": "under 0.05", "conduction_spin_splitting_meV": 0, "conduction_spin_splitting_coefficient_α_eV_Å": "under 0.05"}, "structure": {"cell": {"a": 6.458, "b": 12.804, "c": 8.466, "beta": 104.4}, "sites": [["C", "2a", 0.0976, 0, 0.502], ["C", "2a", 0.0974, 0.9075, 0.417], ["C", "2a", 0.1424, 0.0029, 0.6704], ["C", "2a", 0.1482, 0.8155, 0.5061], ["C", "2a", 0.1913, 0.9098, 0.7572], ["C", "2a", 0.2696, 0.2906, 0.184], ["C", "2a", 0.279, 0.3946, 0.1337], ["C", "2a", 0.3111, 0.2656, 0.3476], ["C", "2a", 0.3282, 0.4731, 0.2485], ["C", "2a", 0.3603, 0.3447, 0.4649], ["C", "2a", 0.368, 0.4494, 0.4151], ["C", "2a", 0.4023, 0.3205, 0.639], ["H", "2a", 0.0652, 0.9049, 0.2854], ["H", "2a", 0.0623, 0.0723, 0.4347], ["H", "2a", 0.1145, 0.7168, 0.3152], ["H", "2a", 0.113, 0.6057, 0.8476], ["H", "2a", 0.1431, 0.0751, 0.7361], ["H", "2a", 0.2162, 0.7486, 0.7336], ["H", "2a", 0.2291, 0.6598, 0.5031], ["H", "2a", 0.2484, 0.4128, 0.0049], ["H", "2a", 0.2358, 0.9682, 0.9879], ["H", "2a", 0.2821, 0.836, 0.9797], ["H", "2a", 0.3069, 0.1853, 0.3864], ["H", "2a", 0.3363, 0.5541, 0.2129], ["H", "2a", 0.3619, 0.6263, 0.897], ["H", "2a", 0.3938, 0.2111, 0.7906], ["H", "2a", 0.4341, 0.494, 0.6338], ["O", "2a", 0.0211, 0.2298, 0.9106], ["O", "2a", 0.1577, 0.0965, 0.1178], ["O", "2a", 0.236, 0.6235, 0.8053], ["O", "2a", 0.3947, 0.176, 0.9713], ["O", "2a", 0.3819, 0.2211, 0.6713], ["O", "2a", 0.4102, 0.5269, 0.5236], ["O", "2a", 0.4527, 0.3877, 0.7467], ["N", "2a", 0.154, 0.7214, 0.4385], ["N", "2a", 0.1929, 0.8197, 0.672], ["N", "2a", 0.2376, 0.9035, 0.9197], ["S", "2a", 0.2028, 0.1914, 0.0357]], "relaxed_in": "r²SCAN+rVV10", "starting_structure": "a measured one from the Crystallography Open Database"}, "ground_state": {"method": "r²SCAN+rVV10", "program": "dft", "energy_above_hull_meV_per_atom": 154, "magnetic_order": "none"}, "notes_on_the_results": {"notes": ["Without the coupling, neither edge is a threefold level that lies clear of the other bands, so no split-off energy is given.", "Spins at the valence edge: the band's two branches lie within 1 meV of each other. Near the zone-boundary point k = (0.5, 0, 0) they have no splitting that is linear in k, or one with a coefficient under 0.05 eV Å.", "Spins at the conduction edge: the band's two branches lie within 1 meV of each other. Near the zone-boundary point k = (0.5, 0, 0) they have no splitting that is linear in k, or one with a coefficient under 0.05 eV Å.", "The remaining notes are on the crystal's structure and ground state.", "Its volume ends 6% smaller than in the measured structure from which it began. The calculation leaves out thermal and zero-point expansion."]}, "run_times": {"this_property": ["r²SCAN single point, 2 runs (76 atoms): 16 s (20 k-points) and 59 s (60 k-points) on 16 vCPUs (Intel Xeon).", "r²SCAN single point with band energies, 3 runs (76 atoms, 20 k-points): from 25 s (bands at 10 k-points) to 87 s (bands at 70 k-points) on 16 vCPUs (Intel Xeon), summing to 2.9 min.", "r²SCAN+SOC single point with band energies (76 atoms, 20 k-points, with a search for the band edges over many further k-points): 7.9 min on 16 vCPUs (Intel Xeon).", "Together these used 3.2 vCPU-hours."]}}